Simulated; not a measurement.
{"formula": "FrEuMo2O8", "space_group": "P-3m1", "property": "orbital make-up of the electronic states", "method": {"name": "r²SCAN+U (U = 2.7 eV on Mo), with Löwdin's projections of the states", "program": "our DFT code", "known_error": "In our tests on eleven compounds of Cr to Ni, VASP's U, which acts on other orbitals than our DFT code's, gave the d states 1 to 9 points more of the valence edge, in one made the lowest empty state another band's, and moved the d states' centre up by up to 0.4 eV and the anion's p down by up to 0.6 in the five where those were compared, while another choice of orbitals often changes a share by 10 to 60% of itself."}, "notes": ["Our DFT code projects the states on free atoms' orbitals, made orthogonal by Löwdin's method, and our own script averages over energy, so counts and shares are approximate.", "A shell's centre is the mean energy of the middle 80% of its filled states, over all its element's atoms, and its marks are the means around their 10% and 90% points. Its count includes its share of the bonds, so a formally empty shell has one too.", "What a shell has below the lowest energy that is counted, as in the 2s bands of N, O and F, is left out, so its count can be short.", "Energies are from the valence-band top, and states are counted down to −12 eV. A shell may have gaps between its marks, so its centre is a mean and needn't be a level. Weight in a distant band can pull a mark far out, and the centre too.", "The U lowers the filled states of the shell that it acts on and raises the empty ones, so these figures depend on its size.", "The shares of the highest filled and the lowest empty state are means over any states that are degenerate with them. Those within 0.3 eV can differ, since a flatter band nearby can outweigh that state.", "The rest of the states lies in shells that aren't named, such as most elements' outer s, or in no orbital, as between the atoms. Most metals' empty p shells aren't projected on, so their neighbours' counts and shares take in part of that weight.", "The d shell of Eu is wide enough to take in part of the neighbours' states, so its weight in the filled states can be too high.", "These states are calculated without spin–orbit coupling, which would split Eu 4f.", "The remaining notes are on the crystal's structure and ground state.", "Nearly all the compounds of Fr from which the hull is built are copies of like elements' compounds, so a missing competing phase is likelier than usual.", "r²SCAN puts Eu's filled 4f levels too high, which narrows the gap of a compound of divalent Eu or closes it, and its volume can be 5% too small. It also binds trivalent Eu too weakly, by about 0.6 eV for each Eu atom beyond its usual error, in our test against measurement.", "Beside the open 4f shell of trivalent Ce, Eu or Yb, the gap in r²SCAN+U usually opens at the 4f levels, and was 4 to 8 times too narrow in our tests on five oxides.", "r²SCAN+U can choose the wrong magnetic order, or give one to a crystal that really has none."], "caution": "The crystal's structure or ground state is in some doubt; see the notes after the results.", "structure": {"cell": {"a": 6.07, "c": 8.462}, "sites": [["Fr", "1a", 0, 0, 0], ["Eu", "1b", 0, 0, 0.5], ["Mo", "2d", "1/3", "2/3", 0.2667], ["O", "2d", "1/3", "2/3", 0.0632], ["O", "6i", 0.1728, 0.8272, 0.3341]], "relaxed_in": "r²SCAN+U (U = 2.7 eV on Mo)", "starting_structure": "a guess, made by putting other elements into another crystal's structure, with its cell estimated from like compounds, by learned potentials and a fit to DFT's volumes"}, "values": {"filled_shells": {"Eu 5d": {"electrons_per_atom": 1.1, "centre_eV": -2.76, "lower_mark_eV": -4.3, "upper_mark_eV": -1.2}, "Eu 4f": {"electrons_per_atom": 6.1, "centre_eV": -0.73, "lower_mark_eV": -1.7, "upper_mark_eV": -0.1}, "Mo 4d": {"electrons_per_atom": 3.4, "centre_eV": -3.55, "lower_mark_eV": -4.3, "upper_mark_eV": -3.0}, "O 2p": {"electrons_per_atom": 4.8, "centre_eV": -1.92, "lower_mark_eV": -3.9, "upper_mark_eV": -0.6}}, "shares_within_0.3_eV_of_the_valence_band_top_percent": {"Eu 4f": 75, "O 2p": 22, "Mo 4d": 1, "the rest": 2}, "shares_within_0.3_eV_of_the_conduction_band_bottom_percent": {"Eu 4f": 89, "O 2p": 8, "Mo 4d": 1, "the rest": 2}, "shares_of_the_highest_filled_state_percent": {"Eu 4f": 73, "O 2p": 24, "the rest": 2}, "shares_of_the_lowest_empty_state_percent": {"Eu 4f": 93, "O 2p": 4, "Mo 4d": 2, "the rest": 2}, "other_spins_edge_below_the_valence_band_top_eV": 0.5, "other_spins_edge_above_the_conduction_band_bottom_eV": 3.44, "top_and_bottom_have_opposite_spins": false}, "ground_state": {"method": "r²SCAN+U", "program": "our DFT code", "energy_above_hull_meV_per_atom": 29, "magnetic_order": "ferromagnetic", "kind_of_order_is_decided_in_this_method": false}, "notes_on_the_results": {"notes": ["The remaining notes are on the crystal's structure and ground state.", "The crystal lies 29 meV per atom above another structure of this formula, one built by analogy with a form of CsEuMo₂O₈, in space group Pccm.", "Its Eu has a moment of about 6 μB, which marks it as trivalent, or nearly so. The real trivalent ion has no moment in its ground state, since its orbital moment, which is left out here, cancels its spin. r²SCAN+U also puts its one empty majority-spin 4f level at or just above the Fermi level, which closes any real gap or makes it far too narrow.", "The magnetic order is undecided, since the lowest states are too close to rank with confidence.", "The gap depends on the order: in r²SCAN+U and on the same k-points, another state, with opposed spins and no net moment, has a gap that is 0.07 eV wider.", "A distortion to a lower symmetry strains the crystal by up to 1.1% and shifts atoms by up to 0.06 Å, which is averaged out in the structure that is given."]}, "run_times": {"this_property": ["Our DFT code, r²SCAN+U single point with density of states (24 atoms, 100 k-points, 700-point k-mesh for the density of states, spin-polarised): 3.1 min on 16 vCPUs (AMD EPYC)."]}}